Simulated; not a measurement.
{"formula": "Na2Ba2B10O17(OH)2", "space_group": "C2", "property": "surface energy and band edges", "of": {"face": "(1 1 0)", "terminations": ["O, with OH at 0.51 Å beneath it as cut", "O, with BaBO at 0.64 Å beneath it as cut"]}, "method": {"name": "r²SCAN on a slab", "program": "dft"}, "notes": ["The slab's two sides differ, so its energy and stress are their means, and any pair of numbers is in the order of the terminations.", "The slab is bare and stoichiometric. A learned potential (PET-OMat) chose its cut.", "The remaining notes are on the crystal's structure and ground state.", "The gap in r²SCAN is typically 20 to 30% too narrow, by our tests."], "caution": "Some of these results are doubtful; see the notes after them.", "structure": {"cell": {"a": 11.452, "b": 6.678, "c": 9.339, "beta": 93.68}, "sites": [["Na", "2a", 0, -0.0026, 0], ["Na", "2a", 0, 0.4821, 0], ["Ba", "4c", 0.1685, 0.1899, 0.3934], ["H", "4c", 0.2119, 0.8559, 0.828], ["B", "4c", 0.0325, 0.5194, 0.6735], ["B", "4c", 0.0521, 0.8854, 0.6365], ["B", "4c", 0.1173, 0.7515, 0.23], ["B", "4c", 0.1637, 0.2086, 0.7245], ["B", "4c", 0.2485, 0.2507, 0.9721], ["O", "2b", 0, 0.9582, 0.5], ["O", "4c", 0.0295, 0.9024, 0.2491], ["O", "4c", 0.066, 0.3236, 0.6517], ["O", "4c", 0.069, 0.5475, 0.2591], ["O", "4c", 0.0942, 0.6741, 0.6232], ["O", "4c", 0.1404, 0.7506, 0.0718], ["O", "4c", 0.1501, 0.2236, 0.8834], ["O", "4c", 0.1588, 0.001, 0.6759], ["O", "4c", 0.2257, 0.7962, 0.3131], ["O", "4c", 0.2285, 0.2788, 0.1146]], "relaxed_in": "r²SCAN", "starting_structure": "a measured one from the Crystallography Open Database", "slab": {"atoms": 105, "thickness_A": 17.3, "surface_cell": {"a": 6.63, "b": 9.34, "gamma": 93.2}}}, "values": {"mean_surface_energy_J_per_m2": null, "ionisation_energy_eV": null, "electron_affinity_eV": null}, "ground_state": {"method": "r²SCAN", "program": "dft", "energy_above_hull_meV_per_atom": 0, "magnetic_order": "none"}, "notes_on_the_results": {"notes": ["As cut, the slab has an electric field inside, from a polar cut or from charge that passes between its sides, and it wasn't relaxed. Another termination of this face needn't have one. Such a field tilts a slab's levels, and makes its energy depend on its thickness. So its figures are unreliable, and none is given as a value.", "The cut breaks 11.3 Ba–O (2.71 to 2.93 Å), 4.9 Na–O (2.58 to 3.08 Å) and 3.2 B–O (1.46 to 1.48 Å) bonds per nm², for the two new faces together."], "on_the_method": {"known_error": "None applies, since it gives no value."}}, "run_times": {"this_property": ["The learned potential PET-OMat, first guess at the structure, which DFT may not use (35 atoms): 22 s on 4 vCPUs (AMD EPYC).", "The learned potential PET-OMat, screening and relaxations of candidate slabs, 5 runs: from 4.2 min (at most 128 atoms, 1 face) to 20 min (at most 128 atoms, 11 faces) on 16 vCPUs (AMD EPYC), summing to 41 min.", "r²SCAN single point, 13 runs: from 12 s (35 atoms, 45 k-points) to 4.3 min (105 atoms, 54 k-points, cell with vacuum) on 16 vCPUs (AMD EPYC), summing to 14 min.", "r²SCAN single point, 2 runs (35 atoms): 36 s (36 k-points) and 45 s (42 k-points) on 4 vCPUs (AMD EPYC).", "r²SCAN relaxation in a fixed cell, 5 runs (6 k-points, cell with vacuum): from 47 s (70 atoms, 8 steps) to 2.8 min (175 atoms, 10 steps) on 16 vCPUs (AMD EPYC), summing to 8.0 min.", "r²SCAN single point with band energies, 2 runs (175 atoms, 6 k-points, cell with vacuum): 3.4 min (bands at 17 k-points) and 3.4 min (bands at 14 k-points) on 16 vCPUs (AMD EPYC).", "r²SCAN single point with band energies, 2 runs (35 atoms, bands at 1 k-point): 18 s (18 k-points) and 22 s (24 k-points) on 4 vCPUs (AMD EPYC).", "HSE06 single point, 3 runs: from 18 s (35 atoms, 18 k-points) to 89 s (105 atoms, 4 k-points, cell with vacuum) on 16 vCPUs (AMD EPYC), summing to 2.8 min.", "Together these used 19 vCPU-hours.", "These runs were for 4 cuts of its faces together."]}}